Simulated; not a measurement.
{"fragment": "Ta(NH3)Br3", "formula": "TaH3NBr3", "face": "ε-TaN(10-11)", "about": "Part of a network of reactions for the thermal atomic layer deposition of TaN on itself. The slab was cut from the crystal at rev-vdW-DF2's lattice (a = 5.210, c = 2.913 Å), and is 9.2 Å thick, with its lowest 58% of atoms held and N outermost. In rev-vdW-DF2 it had the lowest surface energy of 12 endings with the film's own formula, of 4 low-index faces that aren't polar, each in its smallest cell. In rev-vdW-DF2's tests of this slab with Cl, CO and an adatom, a finer k-mesh than the energies' moved an energy of adsorption by up to 0.02 eV (0.7%), a wider cell (where the site was the same) by 0.006 eV (0.3%), and more held layers by 0.03 eV (1.1%), where the percentages are of those energies' mean size. Vibrations are taken on a rigid slab, so by the reduced mass the stretch of a bond to one of its N, other than H's, can be a quarter or more too low. The film is taken to be this form of the crystal, though it may grow in another, or be amorphous.", "method": "Plane-wave PAW DFT. rev-vdW-DF2 made the structures and vibrations, from starts that learned potentials proposed, and r²SCAN+rVV10, optB88-vdW and RPBE are single points on those structures. optB88-vdW is close kin to rev-vdW-DF2, so their agreement shows little, and RPBE has no dispersion, so it binds large fragments too weakly. A star marks what is adsorbed. Each fragment is alone in its cell on a clean face, where a film that grows is crowded and rough. Energies are electronic, with no zero-point energy unless they say so. The slab is Ta48N48, with its lowest 56 atoms held, in a cell of 1.12 nm² by 25 Å, with a dipole correction. Its k-mesh is 2×2 shifted for structures and 3×3 shifted for energies, which are extrapolated from a Gaussian smearing of 0.2 eV. Each energy had a search for lower electronic states. rev-vdW-DF2's also tested for a magnet, and the other methods have spin only where it found one. Free molecules and solids were relaxed in rev-vdW-DF2 too, in cells and meshes of their own, and each method has one cutoff for them and the slab. Atoms count as bonded within 1.22 times the sum of their covalent radii plus 0.1 Å, and hollows of different stacking aren't told apart. Wavenumbers are with the slab held still, so by the reduced mass the stretch of a bond to one of its atoms is too low, by up to about half where that atom is much the lighter.", "search": "The learned potential PET-MAD relaxed 112 starts, which were made by docking it at random sites. It then tried 96 changes to the lowest. Another learned potential relaxed 144 more starts. DFT relaxed 5 of the proposed structures.", "known_errors": ["Against 9 binding energies of H, O and small molecules on Ru, Rh and Ir, derived from measurements, the mean absolute error was 0.33 eV (29% of the mean size) in rev-vdW-DF2, 0.49 (43%) in r²SCAN+rVV10, 0.33 (29%) in optB88-vdW and 0.29 (25%) in RPBE. In rev-vdW-DF2, all of them were too strong. RPBE's error is mostly that of NH₃ and two alkanes, which it binds too weakly or not at all. In rev-vdW-DF2, 7 differences between them of over 0.2 eV (0.61 on average) were 25% off, and 100% had the right sign. So rev-vdW-DF2 missed our pass mark (0.2 eV and 25%, with differences under 50% off and 85% right in sign). Trends between faces are barely tested. No measured case had a halogen, a precursor or a large ligand, or was on Mo or a compound.", "In all 26 whole reactions that were checked against tabulated enthalpies (of metal halides, carbonyls and RuO₄), all four methods put the way from the gaseous precursor to the film too far uphill, by a mean 1.6 to 1.9 eV a molecule (47% to 57% of the mean size). Their spread doesn't show this error, and how it's shared among the steps is unknown.", "A random 75 early fragments were searched again, about three times as hard and from another seed. In rev-vdW-DF2 that found a state over 0.1 eV lower (3% of a mean formation energy) in 6 of them, by at most 0.8 eV. The larger ones among them had had about 50 to 65 starts on PET-MAD, where later ones have 112."], "first_starts_that_became_something_else_on_PET-MAD": {"Ta(NH3)Br2* + Br*": 35, "TaBr3* + NH3*": 4, "TaBr2* + NH3* + Br*": 3, "Ta(NH3)Br* + 2 Br*": 1, "others": 1}, "formation_energy_eV": {"reaction": "Ta(solid) + 3 HBr(g) + NH3(g) → Ta(NH3)Br3* + 1.5 H2(g)", "rev-vdW-DF2": -7.13, "r²SCAN+rVV10": -7.71, "optB88-vdW": -7.4, "RPBE": -5.16, "range": "2.55 eV, 37% of their mean size (0.58 eV without RPBE)", "signs": "agree"}, "in_rev-vdW-DF2": {"bonded": "Ta to 2 N and 5 Ta; Br to 2 Ta; Br to 1 Ta (×2)", "bonds_to_the_slab_Å": {"Ta1–N(s)": [2.09, 2.15], "Ta1–Ta(s)": [2.61, 3.15, 3.53, 3.58, 3.59], "Br2–Ta(s)": [2.73, 2.99], "Br3–Ta(s)": [2.84], "Br4–Ta(s)": [2.71]}, "own_bonds_Å": {"Ta1–Br2": 2.92, "Ta1–Br3": 2.67, "Ta1–Br4": 2.73, "Ta1–N5": 2.33, "N5–H6": 1.03, "N5–H7": 1.02, "N5–H8": 1.03}, "bader_charge_e": -0.14, "bader_charges_e": {"Ta1": 1.63, "Br2": -0.62, "Br3": -0.61, "Br4": -0.61, "N5": -1.07, "H6": 0.39, "H7": 0.38, "H8": 0.38}, "work_function_eV": {"clean": 4.28, "with_it": 3.33}, "d_band_centre_of_the_bonded_atoms_when_clean_eV": 0.92, "largest_move_of_a_slab_atom_Å": 0.17, "wavenumbers_cm-1": "41 56 66 77 83 93 94 100 120 131 144 149 165 189 201 342 587 617 1200 1587 1599 3316 3415 3435", "poses_and_their_eV_above_it_on_the_structures_mesh": [["Ta to 2 N and 5 Ta; Br to 2 Ta; Br to 1 Ta (×2)", 0.0], ["Ta to 2 N and 5 Ta; Br to 1 Ta (×2); Br to 2 Ta", 0.0], ["Ta to 2 N and 3 Ta; Br to 2 Ta; Br to 1 Ta", 0.32]], "structure_Å": "Ta1 0.00 0.00 1.05; Br2 2.25 -1.77 1.59; Br3 1.78 1.83 1.84; Br4 -2.03 1.50 2.08; N5 -0.56 -1.11 3.02; H6 -0.50 -2.11 2.84; H7 0.07 -0.89 3.79; H8 -1.52 -0.91 3.34; Ta(s) -1.00 -0.27 -1.34; Ta(s) 0.93 2.35 -0.83; Ta(s) 0.94 -2.90 -0.85; N(s) 1.06 0.28 -0.80; Ta(s) -2.14 2.34 -0.49; Ta(s) 3.22 -0.28 -0.49; N(s) -0.54 -1.81 0.15"}, "doubts": ["Some of these results are doubtful; see the notes after them."], "notes_on_the_results": {"doubts": ["In DFT 2 of its 5 starts didn't stay whole, and the lowest of those became Ta(NH3)Br2* + Br*, so this minimum may be a high and short-lived one, whose energy is no guide to how strongly the face binds it."]}, "run_times": ["a search for a fragment's poses with the learned potential PET-MAD (104 atoms): 810 s on 16 vCPUs (AMD EPYC).", "relaxations with a learned potential, and not DFT (104 atoms): 12 s on one shared H100.", "rev-vdW-DF2 relaxation of a slab, 6 runs (96 to 104 atoms): 72 to 1,031 s each on 16 vCPUs (AMD EPYC, Intel Xeon).", "rev-vdW-DF2 single point on a slab, with a search for lower electronic states, 3 runs (96 to 104 atoms): 51 to 1,028 s each on 16 vCPUs (AMD EPYC, Intel Xeon).", "r²SCAN+rVV10 single point on a slab, with a search for lower electronic states, 2 runs (96 to 104 atoms): 514 to 626 s each on 16 vCPUs (Intel Xeon).", "optB88-vdW single point on a slab, with a search for lower electronic states, 2 runs (96 to 104 atoms): 78 to 111 s each on 16 vCPUs (AMD EPYC).", "RPBE single point on a slab, with a search for lower electronic states, 2 runs (96 to 104 atoms): 92 to 153 s each on 16 vCPUs (AMD EPYC, Intel Xeon).", "rev-vdW-DF2 force constants of an adsorbate by finite differences in the DFT code, 2 runs (104 atoms): 553 to 592 s each on 16 vCPUs (AMD EPYC)."]}